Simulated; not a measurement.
{"formula": "Mg2ScCr3Se8", "space_group": "R-3m", "property": "lattice thermal conductivity", "of": {"temperature_K": 300}, "method": {"name": "the phonons' Boltzmann equation with three-phonon, four-phonon and isotope scattering but none by spins, and wave-like tunnelling between branches, on forces from r²SCAN", "program": "The DFT code, phono3py 4.13 and FourPhonon 1.3, with our own scripts for the force constants", "known_error": "In our test of r²SCAN near 300 K on 44 crystals that are bonded in three dimensions, it lay typically 13% above single crystals' measured values and 50% above polycrystals', and one in ten was off by a factor of 2. None of those was a metal or a magnet, or held hydrogen."}, "notes": ["The crystal is taken as perfectly ordered, and any mixing of its elements on one kind of site, as in a solid solution, would usually lower the conductivity, and greatly if their masses differ widely.", "The conductivity is a mean over directions, for the perfect lattice as it is at 0 K, whether or not that survives to this temperature.", "The force constants were fitted to the forces in 46 randomly displaced supercells, with Born charges found by perturbation theory with PBEsol+U, on the crystal as relaxed in that, with a U of 2.8 eV on Cr.", "The forces are those of the antiferromagnetic state that was calculated, at 0 K. Heat that the spins carry is left out, and so is their scattering of phonons. That scattering would lower the lattice's part, above all where the spins are disordered. In our test at 300 K, MnF₂, MnO and MnTe, and NiO and Fe₂O₃ with a U, came out at 0.7 to 1.4 times their measured conductivities, but Cr₂O₃ at 3.4 times.", "The strongest bonds set the cubic forces' share, which says little of a loosely held atom.", "The carriers' medians are weighted by the heat that each mode carries, and that of the free path needn't be the product of the other two. These medians follow whichever modes still carry the heat, so more scattering can raise them.", "Branches are counted from the lowest at each wavevector.", "The phonons' mesh has 729 wavevectors, and a listed mode's share of the heat is that of all its equivalent wavevectors together. The modes nearest Γ also stand for the longer waves that the mesh misses, so their shares, and those of the lowest frequencies, depend on the mesh.", "Tunnelling between branches is in the conductivity, and is left out of the shares of the heat and of the medians.", "An element's sites are numbered in the order in which the structure lists them.", "The heat capacity and the diffusivity too are the vibrations' alone.", "Wavevectors q are in the reciprocal axes of the conventional cell.", "The remaining notes are on the crystal's structure and ground state.", "r²SCAN can choose the wrong magnetic order, or give one to a crystal that really has none."], "caution": "The crystal's structure or ground state is in some doubt; see the notes after the results.", "values": {"conductivity_W_per_m_K": 9.3, "conductivity_by_axis_W_per_m_K": {"a": 9.1, "b": 9.1, "c": 9.8}, "isotopically_pure_conductivity_W_per_m_K": 9.6, "conductivity_in_100_nm_grains_W_per_m_K": 4.3, "conductivity_by_axis_within_one_100_nm_grain_W_per_m_K": {"a": 4.2, "b": 4.2, "c": 4.5}, "frequency_below_which_heat_is_carried_in_100_nm_grains_cm-1": {"50%": 58, "90%": 129}, "percent_of_heat_by_the_lowest_three_branches_in_100_nm_grains": 65, "lattice_thermal_diffusivity_mm2_per_s": 5.5, "isochoric_heat_capacity_MJ_per_m3_K": 1.7, "heat_carriers": {"median_free_path_nm": 140, "median_speed_km_per_s": 2.4, "median_lifetime_ps": 45, "percent_of_heat_capacity_that_carries_half_the_heat": 0.76}, "frequency_below_which_heat_is_carried_cm-1": {"50%": 42, "90%": 98}, "percent_of_heat_by_frequency_cm-1": {"0 to 20": 9, "20 to 40": 38, "40 to 60": 27, "60 to 80": 10, "80 to 100": 6, "100 to 120": 4, "120 to 140": 2, "over 140": 4}, "percent_of_heat_by_branch": {"1": 22, "2": 35, "3": 26, "4": 2, "5": 3, "6": 2, "7 to 42": 11}, "modes_that_carry_the_most_heat": [{"branch": 3, "at": "q = (1/9, 0, 0)", "equivalent_wavevectors": 6, "frequency_cm-1": 27, "speed_km_per_s": 4.8, "lifetime_ps": 120, "percent_of_heat": 5.8}, {"branch": 2, "at": "q = (1/9, 0, 0)", "equivalent_wavevectors": 6, "frequency_cm-1": 14, "speed_km_per_s": 2.6, "lifetime_ps": 240, "percent_of_heat": 3.4}, {"branch": 3, "at": "q = (0, 0, 1/3)", "equivalent_wavevectors": 2, "frequency_cm-1": 29, "speed_km_per_s": 4.8, "lifetime_ps": 150, "percent_of_heat": 2.8}, {"branch": 3, "at": "q = (1/9, 0, 1/3)", "equivalent_wavevectors": 6, "frequency_cm-1": 39, "speed_km_per_s": 4.5, "lifetime_ps": 72, "percent_of_heat": 2.8}, {"branch": 1, "at": "q = (1/9, 0, 0)", "equivalent_wavevectors": 6, "frequency_cm-1": 12, "speed_km_per_s": 2.2, "lifetime_ps": 250, "percent_of_heat": 2.5}, {"branch": 3, "at": "q = (1/9, 1/9, 1/3)", "equivalent_wavevectors": 12, "frequency_cm-1": 52, "speed_km_per_s": 4.3, "lifetime_ps": 45, "percent_of_heat": 2.4}, {"branch": 2, "at": "q = (1/9, 0, 1/3)", "equivalent_wavevectors": 6, "frequency_cm-1": 22, "speed_km_per_s": 2.7, "lifetime_ps": 170, "percent_of_heat": 2.4}, {"branch": 1, "at": "q = (0, 1/9, 1/3)", "equivalent_wavevectors": 6, "frequency_cm-1": 21, "speed_km_per_s": 2.6, "lifetime_ps": 170, "percent_of_heat": 2.3}], "heat_capacity_weighted_anharmonic_linewidth_percent_of_frequency": 0.73, "cubic_forces_at_classical_thermal_displacements_percent_of_harmonic": 18, "four_phonon_percent_of_heat_carrying_phonons_scattering": 6, "tunnelling_percent_of_conductivity": 2}, "structure": {"cell": {"a": 7.665, "c": 18.763}, "sites": [["Mg", "6c", 0, 0, 0.3758], ["Sc", "3a", 0, 0, 0], ["Cr", "9d", 0.5, 0, 0.5], ["Se", "6c", 0, 0, 0.2376], ["Se", "18h", 0.155, 0.845, 0.0915]], "relaxed_in": "r²SCAN", "starting_structure": "a calculated one, made by putting other elements into a structure from the Materials Project or the Crystallography Open Database and relaxing it with the learned potential PET-OMat"}, "ground_state": {"method": "r²SCAN", "program": "dft", "energy_above_hull_meV_per_atom": 21, "magnetic_order": "antiferromagnetic"}, "notes_on_the_results": {"notes": ["The conductivity would be 6% higher without four-phonon scattering, and 1% lower in the relaxation-time approximation.", "Our own correction for the longest sound waves, which phono3py's mesh samples poorly, gives 13% of the conductivity.", "The grains' walls are taken to scatter every phonon. The conductivity in grains includes 0.17 W/(m K) of tunnelling, which was calculated again with the walls' scattering added to the modes' widths. The values by axis within one grain include tunnelling.", "By the fitted force constants, the lowest optical mode at Γ is 82 cm⁻¹, with 72% of its kinetic energy on Se (54% on Se2 and 18% on Se1), 14% on Cr and 13% on Sc; and the lowest mode of the waves that double the cell, at q = (1/2, 0, 1/2), is 44 cm⁻¹, moving the atoms mostly along c, with 74% of its kinetic energy on Se (65% on Se2) and 14% on Cr. A mode can be low because its atoms are heavy, so these shares needn't show which atom is held most loosely.", "A separate calculation of its harmonic spectrum, by frozen waves, found no imaginary mode at its own wavevectors.", "The remaining notes are on the crystal's structure and ground state.", "Without a U, the gap in r²SCAN of a compound with moments on an open d shell can be several times too narrow."]}, "run_times": {"this_property": ["Drawing of randomly displaced supercells: 2 s on 4 vCPUs (Intel Xeon).", "r²SCAN single point, 30 runs (spin-polarised): from 61 s (84 atoms, 12 k-points) to 5.1 min (140 atoms, 2×2×2 k-mesh) on 16 vCPUs, summing to 58 min.", "r²SCAN single point, 10 runs (84 atoms, spin-polarised): from 2.0 min to 7.5 min (both of those: 6 k-points) on 4 vCPUs, summing to 36 min.", "r²SCAN single point, 10 runs (spin-polarised): from 5 s (140 atoms, 4 k-points) to 6 s (112 atoms, 6 k-points) on one H100 GPU, summing to 58 s.", "PBEsol+U single point, 3 runs (28 atoms, spin-polarised): from 18 s (25 k-points) to 1.7 min (128 k-points) on 4 vCPUs, summing to 2.4 min.", "PBEsol+U relaxation (28 atoms, 32 k-points, spin-polarised, 5 steps): 46 s on 4 vCPUs (AMD EPYC 9R45).", "PBEsol+U single point with band energies, 3 runs (28 atoms, 64 k-points, spin-polarised): from 46 s (bands at 11 k-points) to 2.2 min (bands at 39 k-points) on 4 vCPUs, summing to 5.0 min.", "PBEsol+U DFPT permittivity and Born charges with their ground state (28 atoms, 32 k-points, 108-point k-mesh for the density and further k-points of its own for the field's response, spin-polarised): 21 s on one H100 GPU.", "phono3py and FourPhonon, phonon Boltzmann transport with three-phonon scattering and randomly sampled four-phonon processes, after a fit of force constants to given forces (14 atoms, 729 three-phonon q-points): 5.7 min on 16 vCPUs (AMD EPYC).", "Together these used 20 vCPU-hours and 79 s of an H100."]}}